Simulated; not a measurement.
{"formula": "C30H24Cl6N4O8Zn2", "space_group": "P-1", "property": "refractive index and optical absorption", "method": {"name": "r²SCAN+rVV10 by independent particles, moved to HSE06's gap, without excitons, local fields, phonons or spin–orbit coupling", "program": "dft", "known_error": "In our tests on 54 crystals with direct gaps over 1.2 eV, it missed the refractive index measured below the gap by 3% on average, while Abbe numbers were about a quarter too high, and absorption near the edge was often only half the measured."}, "notes": ["Local fields would lower the index and the absorption most for light polarised perpendicular to its chains.", "The onsets share the error of HSE06's gap. In our tests on 150 semiconductors to which it gave 1 to 4 eV, HSE06 missed the measured gap by 0.3 eV on average, and was up to about 1 eV too narrow in ionic ones.", "Coordinates of k are in the reciprocal axes of the conventional cell.", "The remaining notes are on the crystal's structure and ground state.", "The gap in r²SCAN+rVV10 is typically 20 to 30% too narrow, by our tests."], "structure": {"cell": {"a": 8.113, "b": 10.37, "c": 10.934, "alpha": 70.48, "beta": 78.1, "gamma": 72.79}, "sites": [["N", "2i", 0.1811, 0.3904, 0.0478], ["N", "2i", 0.2666, 0.7424, 0.5568], ["H", "2i", 0.0336, 0.2468, 0.0768], ["H", "2i", 0.0761, 0.9015, 0.4605], ["H", "2i", 0.1777, 0.4787, 0.1903], ["H", "2i", 0.0784, 0.3457, 0.9105], ["H", "2i", 0.2446, 0.2078, -0.0114], ["H", "2i", 0.2254, 0.089, 0.4195], ["H", "2i", 0.2259, 0.5429, 0.8704], ["H", "2i", 0.3218, 0.5424, 0.0029], ["H", "2i", 0.3522, 0.2331, 0.3938], ["H", "2i", 0.412, 0.4084, 0.9225], ["H", "2i", 0.3624, 0.9754, 0.1425], ["H", "2i", 0.4747, 0.595, 0.6422], ["Zn", "2i", 0.1183, 0.5978, 0.5945], ["C", "2i", 0.0663, 0.3231, 0.6227], ["C", "2i", 0.1298, 0.4018, 0.1677], ["C", "2i", 0.1306, 0.2915, 0.0038], ["C", "2i", 0.2165, 0.2381, 0.6978], ["C", "2i", 0.2014, 0.8778, 0.4938], ["C", "2i", 0.2402, 0.0942, 0.7621], ["C", "2i", 0.288, 0.9817, 0.4696], ["C", "2i", 0.2919, 0.4759, 0.9557], ["C", "2i", 0.3421, 0.3112, 0.6942], ["C", "2i", 0.3908, 0.0171, 0.8207], ["C", "2i", 0.4244, 0.7063, 0.5956], ["C", "2i", 0.4516, 0.9463, 0.5114], ["C", "2i", 0.4953, 0.227, 0.7519], ["C", "2i", 0.4803, 0.196, 0.4254], ["C", "2i", 0.5192, 0.0842, 0.8139], ["O", "2i", 0.0317, 0.3336, 0.2503], ["O", "2i", 0.0193, 0.5614, 0.3573], ["O", "2i", 0.0391, 0.2767, 0.5376], ["O", "2i", 0.3247, 0.4448, 0.64], ["Cl", "2i", 0.0788, 0.0104, 0.7757], ["Cl", "2i", 0.3433, 0.6906, 0.258], ["Cl", "2i", 0.4233, 0.8382, 0.9005]], "relaxed_in": "r²SCAN+rVV10", "starting_structure": "a measured one from the Crystallography Open Database"}, "values": {"refractive_index_at_long_wavelengths": 1.78, "electronic_permittivity": 3.2, "refractive_index_at_589_nm": 1.84, "refractive_index_at_589_nm_by_polarisation": {"at 29° from c": 1.64, "at 43° from a": 1.87, "at 24° from b": 2.02}, "birefringence_at_long_wavelengths": 0.326, "birefringence_at_589_nm": 0.376, "abbe_number": 15, "onset_of_direct_absorption_at_1_per_μm_eV": 2.9, "onset_above_band_gap_eV": 0.02, "onset_of_direct_absorption_at_10_per_μm_eV": 3.04, "direct_absorption_at_589_nm_per_μm": 0, "efficiency_of_an_ideal_solar_cell_0.5_μm_thick_by_direct_absorption_percent": 2.6}, "ground_state": {"method": "r²SCAN+rVV10", "program": "dft", "energy_above_hull_meV_per_atom": 296, "magnetic_order": "none"}, "notes_on_the_results": {"notes": ["Every transition is moved up by 0.76 eV, which makes the least direct gap 2.90 eV, as in HSE06. That is also its band gap, to within 0.02 eV.", "The transition across r²SCAN+rVV10's least direct gap, at the zone-boundary point k = (0.5, 0.5, 0), is weak: its Kane energy 2|p|²/m is 0.09 eV, as a mean over polarisations. The first transition at that point whose mean Kane energy is 1 eV or more lies 1.60 eV higher.", "Some polarisation reaches 1 per μm at 2.90 eV, but from 3.10 to 3.78 eV none does, and only at 4.55 eV do they all. The first polarisation lies at 31° from c and the last at 23° from c, 35° apart. In between, the strongest absorption falls back to 0.00 per μm, at 3.22 eV.", "Up to 10 eV, the mean ε₂, smoothed by 0.1 eV, has 5 peaks, of which the lowest in energy and the most prominent are 0.47 at 3.0 eV, 1.7 at 4.1 eV, 3.7 at 5.1 eV and 3.4 at 6.0 eV.", "The mean indices, the absorption, its onsets and the efficiency are from n and k averaged over the three principal polarisations, whose permittivities are the eigenvalues of the complex tensor. The electronic permittivity is the mean of those eigenvalues in the static limit, and so needn't be the mean index squared.", "Sunlight (AM1.5G) offers 2.5 mA/cm² above the band gap of 2.89 eV, of which a film 500 nm thick on a mirror, with no reflection at its front, absorbs 1.1. With only the radiative loss of a perfect absorber with that gap, a film's efficiency would be 2.6%.", "The remaining notes are on the crystal's structure and ground state.", "Its volume ends 7% smaller than in the measured structure from which it began. The calculation leaves out thermal and zero-point expansion."]}, "run_times": {"this_property": ["HSE06 single point with band energies (74 atoms, 12 k-points, bands at 6 k-points): 31 s on 32 vCPUs (AMD EPYC).", "r²SCAN+rVV10 single point with independent-particle optics (74 atoms, 24 k-points, 12-point k-mesh for the optics, 329 bands, k·p interpolation between the k-points): 55 s on 16 vCPUs (AMD EPYC).", "r²SCAN+rVV10 single point with independent-particle optics (74 atoms, 24 k-points, 1 k-point for the optics, 98 empty bands): 62 s on 16 vCPUs (AMD EPYC).", "Together these used 48 vCPU-minutes."]}}